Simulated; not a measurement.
{"material": "amorphous SiO₂/largely crystalline HfO₂ with an oxide layer of 75% Ti and 25% Ge", "family": "dipole layers between amorphous silica and largely crystalline hafnia", "design": {"dopant": "Ti", "codopant": "Ge", "share": 25}, "added_cations_1e14_per_cm2": {"Ge": 1.81, "Ti": 5.44}, "method": "Learned potentials made this structure. NEP89 quenched the two films, and PET-MAD relaxed them, and then, with every mass set to 25 u, melted the middle of the stack at 5000 K, held it at 3200 K for 4.5 ps, cooled it to 1400 K in 9 ps and then to 100 K, and relaxed it. r²SCAN at 500 eV (PAW, Γ point, dipole correction) then relaxed it for up to 12 steps, towards 0.12 eV/Å. Atoms tagged 0 stayed where the potentials put them, and those tagged 2 moved as one body. The undoped stacks' and crystalline oxides' values were calculated beforehand in the DFT code, with the same PAW files. A threshold shift is the vacuum step of a blank, which is the same stack with a layer of HfO₂, less this stack's.", "check_against_measurements": "This method missed its check: for six elements, differences between mean shifts were 0.32 V off, where 0.25 was allowed and predicting no change gives 0.44. That supports a large change's direction, and not its size. The other quantities are unchecked. No measured shift was compared for Ge. Measured with Ti alone, in other stacks: about +0.25 V for 1 nm of its oxide (Maeng et al., Applied Physics Letters 96, 082905, 2010).", "limits": "There is no silicon channel, gate metal or fixed charge, and the layer was put at the interface by hand. The potentials have no explicit long-range electrostatics. PET-MAD's energies favour large dipoles more than r²SCAN's do, so it probably exaggerates differences between layers. The slab's free faces can set its gap. The melt's height is fixed by an assumed volume for each oxide, which the added thickness mostly repeats.", "note": "This is one small glass. Its step scatters from glass to glass by 0.6 to 1.2 V, depending on the layer, so only the mean of many is a prediction. A state's shares are as the DFT code divides it among the atoms, and another division would give other shares.", "zero_of_the_shifts": "The blank only adds HfO₂ to HfO₂, which should shift nothing, yet its vacuum step lies 0.26 ± 0.05 V from that of the stack with no layer, for an unknown cause. So the zero of these shifts is unsure by about that much, and those from the blank were mostly more negative than the measured ones. This layer's mean shift is negative from the blank and positive from the stack with no layer, so the calculation doesn't show which way it moves a threshold.", "threshold_shift_of_all_cells_V": {"mean": -0.078, "standard_error": 0.054, "cells": 124, "mean_from_the_stack_with_no_layer": 0.187}, "r2SCAN": {"vacuum_step_hafnia_less_silica_eV": -1.787, "slab_gap_eV": 2.938, "highest_filled_state_shares": {"O": 0.93, "Si": 0.0, "Hf": 0.03, "Ti": 0.04, "Ge": 0.0}, "lowest_empty_state_shares": {"O": 0.23, "Si": 0.0, "Hf": 0.06, "Ti": 0.7, "Ge": 0.01}, "threshold_shift_V": 0.143, "largest_force_left_eV_per_angstrom": 0.081, "dopants": {"Ge": {"effective_coordination_number": 4.72, "oxygen_bond_angstrom": 1.83, "share_of_its_oxygens_on_Si": 0.1, "share_of_its_oxygens_on_Hf": 0.6}, "Ti": {"effective_coordination_number": 4.64, "oxygen_bond_angstrom": 1.896, "share_of_its_oxygens_on_Si": 0.09, "share_of_its_oxygens_on_Hf": 0.78}}, "Si_O_Si_bridges": 45, "oxygens_on_one_Si": 6, "O_O_bonds": 0}, "structure_from_the_learned_potentials": {"cell_angstrom": [10.5, 10.5, 29.0], "elements": "O O O O O O Si Si Si O O O Si O Si Si Si Si O O O O O Si O O O Si O O Si O O O Si O O O Si O O Si O O O O O Si Si O Si O O O O O Si O O Si O Si O Si Si Si O O Si O O O O Hf Hf O Hf Hf O O Hf O O O Hf O O O O O O O Hf O Hf O O O O O Hf Hf O O O Hf Hf Hf O Hf O Hf O O O Hf O Hf O O O O O Hf O O O O O Hf O O Hf O Hf O O O Hf O O Hf Hf O O O Ti Ti O Ti O Ti Ge Ti O O O O O O O Ge O Ti O O O O", "tags": "110011000000110100011000011101011011011011000001000010111000010101010111122221121222212121222121212221222112111121121212212111122212111111112212111111111111111111111111", "positions_angstrom": [[3.86, 3.7, 14.277], [3.505, 5.844, 10.967], [2.245, 6.961, 6.006], [9.739, 0.756, 5.22], [0.227, 1.446, 10.864], [6.426, 10.126, 10.598], [4.377, 3.445, 6.788], [8.325, 4.834, 6.568], [2.793, 5.748, 6.935], [3.972, 4.904, 6.156], [1.731, 2.239, 8.858], [9.006, 8.667, 5.548], [3.654, 1.138, 11.55], [9.08, 6.035, 17.491], [6.05, 4.673, 8.796], [7.593, 0.277, 11.514], [5.438, 9.182, 6.624], [8.047, 7.608, 6.345], [8.058, 1.578, 6.991], [2.609, 2.355, 11.311], [4.227, 8.031, 10.523], [2.16, 9.079, 7.757], [0.265, 2.458, 6.796], [9.608, 6.411, 8.579], [4.755, 3.789, 8.348], [6.852, 3.929, 9.954], [2.138, 9.214, 14.552], [10.48, 10.36, 11.015], [3.973, 8.956, 5.949], [9.441, 8.683, 14.72], [6.451, 1.424, 6.868], [7.473, 1.874, 11.377], [4.707, 7.094, 13.14], [10.213, 9.863, 7.427], [9.884, 5.039, 11.372], [0.592, 4.042, 10.811], [1.187, 9.284, 5.349], [5.646, 6.133, 9.321], [5.121, 2.999, 13.527], [9.506, 5.06, 7.681], [9.489, 6.022, 10.13], [3.689, 7.214, 11.881], [5.422, 9.258, 8.267], [1.712, 4.614, 7.406], [3.032, 2.526, 6.674], [6.487, 8.022, 6.218], [5.645, 2.652, 6.156], [4.15, 6.634, 9.638], [9.346, 2.083, 6.13], [3.34, 6.514, 8.247], [2.411, 8.58, 6.221], [6.914, 4.845, 7.415], [7.738, 10.456, 13.095], [8.411, 7.38, 7.954], [0.726, 9.503, 9.876], [8.916, 10.139, 10.831], [1.28, 2.593, 10.427], [0.404, 7.352, 8.35], [8.251, 6.157, 5.631], [1.647, 2.975, 7.429], [6.047, 0.08, 6.065], [1.98, 9.324, 12.949], [5.942, 1.275, 8.401], [7.222, 3.454, 11.452], [10.173, 9.781, 5.806], [5.464, 0.017, 9.349], [8.738, 3.546, 5.646], [4.138, 0.588, 10.1], [0.667, 8.96, 8.371], [6.076, 3.896, 12.525], [3.017, 10.375, 12.328], [7.042, 3.775, 17.501], [6.089, 6.453, 15.894], [2.027, 4.33, 22.248], [9.024, 4.324, 22.254], [0.275, 0.189, 21.956], [0.28, 6.914, 23.349], [7.626, 7.867, 19.737], [6.704, 6.506, 18.328], [7.278, 5.439, 21.969], [2.88, 3.133, 15.96], [7.278, 0.19, 21.963], [5.529, 5.77, 23.78], [0.259, 2.91, 21.765], [3.776, 1.661, 23.349], [7.446, 1.391, 18.372], [2.025, 0.521, 23.766], [2.956, 1.308, 19.488], [5.524, 2.958, 23.734], [2.247, 3.897, 20.068], [2.035, 8.214, 23.712], [3.794, 8.163, 21.761], [0.271, 1.662, 23.348], [7.458, 7.33, 13.71], [3.785, 6.916, 23.348], [7.372, 10.425, 15.834], [9.03, 8.211, 23.726], [1.592, 1.945, 17.172], [2.031, 5.774, 23.772], [2.018, 2.96, 23.715], [5.53, 9.575, 22.244], [0.217, 7.694, 19.705], [9.026, 0.516, 23.774], [3.779, 0.19, 21.954], [5.535, 8.212, 23.724], [5.881, 0.08, 18.647], [0.647, 8.83, 15.939], [5.53, 4.325, 22.257], [3.776, 3.494, 18.015], [7.014, 1.903, 16.301], [10.375, 0.214, 15.867], [7.042, 3.053, 19.506], [5.521, 0.515, 23.772], [3.336, 1.208, 15.252], [2.315, 5.083, 16.555], [7.274, 1.662, 23.356], [0.876, 3.428, 15.238], [9.026, 9.575, 22.247], [4.184, 6.789, 18.304], [9.033, 5.768, 23.778], [3.784, 2.911, 21.768], [5.092, 8.668, 15.479], [3.782, 5.438, 21.964], [3.614, 8.243, 19.667], [5.531, 9.129, 20.178], [5.449, 1.677, 19.868], [8.765, 1.942, 15.219], [9.017, 2.959, 23.732], [7.272, 2.908, 21.771], [2.028, 9.579, 22.241], [9.078, 9.189, 20.104], [0.276, 5.436, 21.963], [2.773, 5.266, 18.5], [5.192, 0.875, 16.938], [0.149, 3.326, 19.429], [1.971, 9.383, 20.037], [4.412, 9.21, 17.952], [8.858, 3.852, 20.078], [0.157, 5.136, 16.469], [5.342, 4.104, 20.101], [0.274, 8.161, 21.763], [7.282, 6.915, 23.356], [1.515, 0.389, 18.589], [7.284, 8.16, 21.766], [2.29, 7.842, 12.362], [6.052, 2.545, 14.77], [7.56, 5.484, 16.901], [5.598, 7.73, 17.326], [9.104, 6.63, 19.991], [3.828, 10.231, 16.017], [0.371, 6.822, 15.39], [10.446, 2.12, 16.144], [3.922, 2.765, 19.8], [8.667, 10.454, 14.702], [4.765, 1.722, 12.562], [6.956, 8.9, 18.026], [8.709, 5.338, 15.208], [2.284, 9.855, 16.954], [0.72, 5.166, 18.475], [9.83, 3.3, 17.402], [0.325, 8.586, 17.934], [5.872, 7.448, 14.384], [8.633, 4.129, 11.819], [9.226, 6.768, 14.149], [10.071, 6.029, 12.673], [10.493, 1.396, 19.26], [0.491, 9.817, 12.474], [2.143, 6.828, 19.821]]}, "structure_after_r2SCAN": {"cell_angstrom": [10.5, 10.5, 29.0], "elements": "O O O O O O Si Si Si O O O Si O Si Si Si Si O O O O O Si O O O Si O O Si O O O Si O O O Si O O Si O O O O O Si Si O Si O O O O O Si O O Si O Si O Si Si Si O O Si O O O O Hf Hf O Hf Hf O O Hf O O O Hf O O O O O O O Hf O Hf O O O O O Hf Hf O O O Hf Hf Hf O Hf O Hf O O O Hf O Hf O O O O O Hf O O O O O Hf O O Hf O Hf O O O Hf O O Hf Hf O O O Ti Ti O Ti O Ti Ge Ti O O O O O O O Ge O Ti O O O O", "tags": "110011000000110100011000011101011011011011000001000010111000010101010111122221121222212121222121212221222112111121121212212111122212111111112212111111111111111111111111", "positions_angstrom": [[3.834, 3.462, 14.148], [3.436, 5.716, 10.837], [2.245, 6.961, 6.006], [9.739, 0.756, 5.22], [0.152, 1.426, 10.821], [6.348, 10.105, 10.562], [4.377, 3.445, 6.788], [8.325, 4.834, 6.568], [2.793, 5.748, 6.935], [3.972, 4.904, 6.156], [1.731, 2.239, 8.858], [9.006, 8.667, 5.548], [3.598, 1.016, 11.463], [8.984, 5.74, 17.23], [6.05, 4.673, 8.796], [7.557, 0.198, 11.434], [5.438, 9.182, 6.624], [8.047, 7.608, 6.345], [8.058, 1.578, 6.991], [2.541, 2.237, 11.328], [4.194, 7.939, 10.537], [2.16, 9.079, 7.757], [0.265, 2.458, 6.796], [9.608, 6.411, 8.579], [4.755, 3.789, 8.348], [6.855, 3.878, 9.921], [2.138, 8.946, 14.379], [10.427, 10.342, 10.965], [3.973, 8.956, 5.949], [9.427, 8.35, 14.509], [6.451, 1.424, 6.868], [7.504, 1.802, 11.368], [4.531, 6.818, 13.052], [10.213, 9.863, 7.427], [9.884, 4.955, 11.285], [0.592, 3.994, 10.733], [1.187, 9.284, 5.349], [5.669, 6.128, 9.33], [5.113, 2.82, 13.396], [9.506, 5.06, 7.681], [9.456, 5.992, 10.111], [3.554, 7.05, 11.79], [5.422, 9.258, 8.267], [1.712, 4.614, 7.406], [3.032, 2.526, 6.674], [6.487, 8.022, 6.218], [5.645, 2.652, 6.156], [4.158, 6.585, 9.611], [9.346, 2.083, 6.13], [3.34, 6.514, 8.247], [2.411, 8.58, 6.221], [6.914, 4.845, 7.415], [7.663, 10.232, 12.97], [8.411, 7.38, 7.954], [0.747, 9.506, 9.87], [8.876, 10.085, 10.719], [1.253, 2.535, 10.406], [0.404, 7.352, 8.35], [8.251, 6.157, 5.631], [1.647, 2.975, 7.429], [6.047, 0.08, 6.065], [1.917, 9.19, 12.794], [5.942, 1.275, 8.401], [7.23, 3.38, 11.405], [10.173, 9.781, 5.806], [5.42, 0.017, 9.307], [8.738, 3.546, 5.646], [4.043, 0.529, 9.986], [0.667, 8.96, 8.371], [6.065, 3.793, 12.47], [2.995, 10.223, 12.223], [6.994, 3.353, 17.249], [6.055, 6.056, 15.61], [1.923, 3.791, 21.933], [8.92, 3.785, 21.939], [0.171, -0.35, 21.642], [0.177, 6.374, 23.034], [7.529, 7.351, 19.438], [6.572, 6.019, 18.05], [7.174, 4.9, 21.654], [2.813, 2.776, 15.749], [7.174, -0.349, 21.648], [5.426, 5.231, 23.466], [0.156, 2.371, 21.45], [3.673, 1.122, 23.034], [7.392, 0.947, 18.125], [1.921, -0.018, 23.451], [2.818, 0.84, 19.212], [5.42, 2.419, 23.419], [2.134, 3.42, 19.76], [1.932, 7.674, 23.398], [3.69, 7.624, 21.446], [0.168, 1.123, 23.033], [7.402, 7.028, 13.466], [3.681, 6.377, 23.034], [7.377, 10.037, 15.662], [8.927, 7.672, 23.411], [1.471, 1.615, 16.999], [1.927, 5.235, 23.457], [1.915, 2.421, 23.4], [5.427, 9.036, 21.93], [0.115, 7.108, 19.392], [8.923, -0.024, 23.459], [3.676, -0.349, 21.64], [5.431, 7.673, 23.409], [5.84, -0.385, 18.343], [0.622, 8.471, 15.724], [5.426, 3.786, 21.942], [3.701, 3.056, 17.724], [6.974, 1.52, 16.081], [10.342, -0.14, 15.681], [6.952, 2.596, 19.224], [5.418, -0.024, 23.457], [3.255, 0.882, 15.038], [2.209, 4.709, 16.349], [7.17, 1.123, 23.041], [0.823, 3.056, 14.984], [8.922, 9.036, 21.932], [4.074, 6.363, 18.007], [8.93, 5.229, 23.463], [3.681, 2.372, 21.453], [5.073, 8.309, 15.274], [3.678, 4.898, 21.649], [3.519, 7.82, 19.362], [5.456, 8.634, 19.868], [5.337, 1.194, 19.542], [8.711, 1.584, 14.993], [8.914, 2.42, 23.417], [7.169, 2.369, 21.456], [1.925, 9.04, 21.926], [8.988, 8.657, 19.779], [0.173, 4.897, 21.648], [2.69, 4.846, 18.272], [5.16, 0.455, 16.656], [0.051, 2.887, 19.099], [1.87, 8.921, 19.751], [4.34, 8.788, 17.662], [8.767, 3.371, 19.785], [0.076, 4.793, 16.227], [5.228, 3.618, 19.803], [0.171, 7.622, 21.448], [7.179, 6.376, 23.041], [1.35, -0.064, 18.346], [7.18, 7.621, 21.451], [2.137, 7.708, 12.167], [6.031, 2.284, 14.605], [7.496, 5.078, 16.627], [5.503, 7.294, 17.053], [8.977, 6.102, 19.757], [3.745, 9.876, 15.767], [0.335, 6.49, 15.206], [10.399, 1.773, 15.898], [3.822, 2.271, 19.484], [8.652, 10.124, 14.523], [4.779, 1.574, 12.398], [6.886, 8.418, 17.718], [8.681, 4.986, 14.961], [2.229, 9.513, 16.738], [0.602, 4.862, 18.262], [9.729, 2.985, 17.125], [0.299, 8.165, 17.691], [5.828, 7.117, 14.156], [8.634, 4.07, 11.773], [9.173, 6.494, 13.979], [10.167, 5.91, 12.573], [10.323, 0.974, 18.951], [0.435, 9.792, 12.43], [2.091, 6.375, 19.585]]}, "run_times": ["melt and quench of 2 cells with the learned potential PET-MAD, 64 runs (168 atoms): 2,078 to 5,121 s each on 4 vCPUs (AMD EPYC, Intel Xeon).", "r²SCAN relaxation, 128 runs (168 atoms): 101 to 669 s each on 16 vCPUs (AMD EPYC, Intel Xeon).", "HSE06 single point, 4 runs (168 atoms): 376 to 597 s each on 16 vCPUs (AMD EPYC)."]}